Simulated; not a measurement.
{"formula": "Nb2RuPd", "space_group": "P4/mmm", "property": "Bader charges", "method": {"name": "r²SCAN, with Bader's analysis of the density", "program": "our DFT code", "known_error": "In our tests on over 100 crystals, our DFT code's and VASP's mean charges of an element differed by 0.01 e in the median, and by about 0.3 e at most, in perchlorates, where our DFT code's match a calculation with all the electrons."}, "notes": ["A Bader charge is not an oxidation state: in a salt it's usually smaller, and in an alloy it also counts how the atoms share the space.", "Our own script averages the atoms' charges, and gives any maximum of the density on a bond between two like atoms of a non-metal or metalloid to those atoms.", "Electrons between the atoms, as in an electride, count as an atom's unless the density has a maximum there."], "structure": {"cell": {"a": 4.057, "c": 3.855}, "sites": [["Nb", "2e", 0, 0.5, 0.5], ["Ru", "1a", 0, 0, 0], ["Pd", "1c", 0.5, 0.5, 0]], "relaxed_in": "r²SCAN", "starting_structure": "a calculated one from the Alexandria database"}, "values": {"mean_charges_e": {"Nb": 0.98, "Ru": -0.91, "Pd": -1.06}, "mean_basin_volumes_Å3": {"Nb": 13.9, "Ru": 18.1, "Pd": 17.6}}, "ground_state": {"method": "r²SCAN", "program": "our DFT code", "energy_above_hull_meV_per_atom": 111, "magnetic_order": "none"}, "run_times": {"this_property": ["Our DFT code, r²SCAN single point with Bader charges (4 atoms, 3,072 k-points): 25 s on 4 vCPUs (Intel Xeon)."]}}